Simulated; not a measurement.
{"layers_of": "F", "formula": "F", "series": "Only the coverage changes.", "face": "C54-TiSi₂(131)", "about": "Part of a network of reactions for the thermal atomic layer deposition of TiSi2 on itself. The slab was cut from the crystal at rev-vdW-DF2's lattice (a = 4.805, b = 8.267, c = 8.541 Å), and is 7.5 Å thick, with its lowest 50% of atoms held and Si and Ti outermost. In rev-vdW-DF2 its surface energy is 10% above that of the lowest face that was tried, (111), at chemical potentials midway between those of the film's equilibria with its two neighbouring solids. In rev-vdW-DF2's tests of this slab with Cl, CO and an adatom, a finer k-mesh than the energies' moved an energy of adsorption by up to 0.01 eV (0.8%), a wider cell (where the site was the same) by 0.008 eV (0.5%), and more held layers by 0.01 eV (0.7%), where the percentages are of those energies' mean size. By rev-vdW-DF2's static energies this ending would take up more Si even at the film's Si-poor limit, so a lone fragment here binds to a face that would probably be partly covered. The film is taken to be this form of the crystal, though it may grow in another, or be amorphous.", "method": "Plane-wave PAW DFT in our DFT code. rev-vdW-DF2 made the structures and vibrations, from starts that learned potentials proposed, and r²SCAN+rVV10, optB88-vdW and RPBE are single points on those structures. optB88-vdW is close kin to rev-vdW-DF2, so their agreement shows little. RPBE has no dispersion, so it binds large fragments too weakly, to the slab and to each other. A star marks what is adsorbed. Energies are electronic, with no zero-point energy unless they say so. PET-MAD ran with D3 dispersion. The slab is Ti24Si48, with its lowest 36 atoms held, in a cell of 1.11 nm² by 22.5 Å, with a dipole correction. Its k-mesh is 2×2 shifted for structures and 3×3 shifted for energies, which are extrapolated from a Gaussian smearing of 0.2 eV. Each energy had a search for lower electronic states. rev-vdW-DF2's also tested for a magnet, and the other methods have spin only where it found one. Each layer is the lowest that was found with every copy whole and touching the slab, and with no atom of the slab over about 1.8 Å from its site. It has to repeat with the cell, so an order that doesn't fit is missed. Copies may not come within bonding distance, of about 1.25 single bonds, except by metal, Si or B atoms, or as bare P. Nothing here tests a layer against breaking up, or against a compound of the film.", "known_errors": ["Against 9 binding energies of H, O and small molecules on Ru, Rh and Ir, derived from measurements, the mean absolute error was 0.33 eV (29% of the mean size) in rev-vdW-DF2, 0.49 (43%) in r²SCAN+rVV10, 0.33 (29%) in optB88-vdW and 0.29 (25%) in RPBE. In rev-vdW-DF2, all of them were too strong. RPBE's error is mostly that of NH₃ and two alkanes, which it binds too weakly or not at all. In rev-vdW-DF2, 7 differences between them of over 0.2 eV (0.61 on average) were 25% off, and 100% had the right sign. So rev-vdW-DF2 missed our pass mark (0.2 eV and 25%, with differences under 50% off and 85% right in sign). Trends between faces are barely tested. No measured case had a halogen, a precursor or a large ligand, or was on Mo or a compound.", "Against the 7 densest layers seen in vacuum on Ru and Rh, the mean absolute error was 0.10 of a layer (17% of the mean size) in rev-vdW-DF2, 0.14 (23%) in r²SCAN+rVV10, 0.10 (17%) in optB88-vdW and 0.08 (14%) in RPBE. Ours end where one more molecule binds by under 30 kT, partly at assumed temperatures, and Cl's and Br's were 56% and 31% too dense in rev-vdW-DF2, though slow sticking may limit the measured ones. Against 2 measured falls of binding with coverage on Ru, the mean absolute error was 0.18 eV (41% of the mean size) in rev-vdW-DF2, 0.15 (34%) in r²SCAN+rVV10, 0.18 (40%) in optB88-vdW and 0.07 (16%) in RPBE. So rev-vdW-DF2 met our pass mark (20% in the layers, and 0.2 eV and 50% in the falls). No measured case was of a large ligand, or on Mo or a compound.", "For 42 random fragments and faces, a search twice as long from another seed differed by 0.010 eV a copy on average over 216 counts (4% of their mean change with coverage), and 0.24 at worst, where no atom of the slab had moved by over 0.8 Å. Where one had, it was 0.037 eV a copy on average over 69 counts (11% of their mean change with coverage), and 0.23 at worst.", "In 54 random cases with no spin in the narrower cells, VASP's r²SCAN+rVV10 gave the changes in a copy's mean energy with coverage within 0.011 eV of this program's on average (2.4% of their mean size), and 0.05 eV at worst."], "search": "At each count the learned potential PET-MAD began 64 to 96 relaxations, of ordered and random arrangements and of changes to the lowest. Another learned potential also ranked the lowest, with short anneals. DFT relaxed up to 4 of each count, and a lower one may exist.", "reaction": "½ F2(g) → F*", "how_to_read": "A further copy's energy is the mean for those added since the row before. Structures have z from the clean slab's highest atom. Only the last listed copy vibrates, with everything else still, and it needn't be a typical one.", "clean_face_in_rev-vdW-DF2": {"sides_Å": [[11.3, 0.0], [-0.33, 9.78]], "repeats_of_its_smallest_cell": 3, "work_function_eV": 4.38, "highest_atoms_Å": "Si 7.23 2.15 -2.34; Si 3.25 8.67 -2.34; Si 10.89 5.41 -2.34; Ti 9.73 1.04 -2.31; Ti 5.75 7.56 -2.31; Ti 2.09 4.30 -2.31; Si 4.61 3.26 -2.24; Si 0.95 0.00 -2.24; Si 8.27 6.52 -2.24; Si 8.34 4.55 -0.61; Si 4.68 1.29 -0.61; Si 0.70 7.81 -0.61; Ti 10.79 3.55 -0.62; Ti 7.13 0.28 -0.62; Ti 3.15 6.81 -0.62; Si 1.98 2.47 -0.55; Si 9.29 8.99 -0.55; Si 5.63 5.73 -0.55; Si 11.26 1.05 -0.03; Si 7.28 7.57 -0.03; Si 3.62 4.31 -0.03; Ti 6.21 3.27 -0.07; Ti 2.55 0.00 -0.07; Ti 9.87 6.53 -0.07; Si 8.75 2.11 0.00; Si 4.76 8.63 0.00; Si 1.10 5.37 0.00"}, "layers": [{"copies": 1, "per_nm²": 0.9, "each_further_copy_eV": {"rev-vdW-DF2": -4.71, "r²SCAN+rVV10": -4.88, "optB88-vdW": -4.78, "RPBE": -4.47, "range": "0.41 eV, 9% of their mean size (0.17 eV without RPBE)", "signs": "agree"}, "in_rev-vdW-DF2": {"copies_by_their_bonds": {"F to 1 Ti": 1}, "bonds_to_the_slab_Å": {"F–Ti": "1.79"}, "mean_bader_charge_e": -0.65, "work_function_eV": 4.88, "largest_move_of_a_slab_atom_Å": 0.21, "the_last_copy's_wavenumbers_cm-1": "100 112 564", "structure_Å": "F 2.21 9.86 1.93"}}, {"copies": 4, "per_nm²": 3.6, "each_further_copy_eV": {"rev-vdW-DF2": -4.33, "r²SCAN+rVV10": -4.5, "optB88-vdW": -4.39, "RPBE": -4.05, "range": "0.45 eV, 10% of their mean size (0.17 eV without RPBE)", "signs": "agree"}, "mean_of_all_copies_eV": {"rev-vdW-DF2": -4.42, "r²SCAN+rVV10": -4.6, "optB88-vdW": -4.49, "RPBE": -4.15}, "in_rev-vdW-DF2": {"copies_by_their_bonds": {"F to 1 Ti": 3, "F to 1 Si and 1 Ti": 1}, "bonds_to_the_slab_Å": {"F–Si": "1.76", "F–Ti": "1.78 to 2.23"}, "to_the_nearest_other_copy_Å": "3.76 to 4.79", "mean_bader_charge_e": -0.68, "work_function_eV": 5.86, "largest_move_of_a_slab_atom_Å": 0.36, "the_last_copy_is_bonded": "F to 1 Si and 1 Ti", "the_last_copy's_wavenumbers_cm-1": "165 185 440", "structure_Å": "F 9.86 6.52 1.94; F 6.12 3.34 1.93; F 2.29 9.85 1.92; F 9.75 2.66 1.21"}}, {"copies": 6, "per_nm²": 5.4, "each_further_copy_eV": {"rev-vdW-DF2": -3.78, "r²SCAN+rVV10": -3.99, "optB88-vdW": -3.83, "RPBE": -3.46, "range": "0.53 eV, 14% of their mean size (0.21 eV without RPBE)", "signs": "agree"}, "mean_of_all_copies_eV": {"rev-vdW-DF2": -4.21, "r²SCAN+rVV10": -4.4, "optB88-vdW": -4.27, "RPBE": -3.92}, "in_rev-vdW-DF2": {"copies_by_their_bonds": {"F to 1 Ti": 3, "F to 1 Si and 1 Ti": 2, "F to 1 Si": 1}, "bonds_to_the_slab_Å": {"F–Si": "1.63 to 1.76", "F–Ti": "1.78 to 2.22"}, "to_the_nearest_other_copy_Å": "2.57 to 3.77", "mean_bader_charge_e": -0.73, "work_function_eV": 6.07, "largest_move_of_a_slab_atom_Å": 0.34, "the_last_copy_is_bonded": "F to 1 Si", "the_last_copy's_wavenumbers_cm-1": "139 182 614", "structure_Å": "F 6.33 3.24 1.90; F 9.85 6.66 1.94; F 5.76 9.20 1.20; F 2.04 6.15 1.21; F 2.10 9.77 1.94; F 3.39 4.00 1.59"}}, {"copies": 8, "per_nm²": 7.2, "each_further_copy_eV": {"rev-vdW-DF2": -3.72, "r²SCAN+rVV10": -3.94, "optB88-vdW": -3.77, "RPBE": -3.4, "range": "0.54 eV, 15% of their mean size (0.22 eV without RPBE)", "signs": "agree"}, "mean_of_all_copies_eV": {"rev-vdW-DF2": -4.09, "r²SCAN+rVV10": -4.28, "optB88-vdW": -4.15, "RPBE": -3.79}, "in_rev-vdW-DF2": {"copies_by_their_bonds": {"F to 1 Si and 1 Ti": 3, "F to 1 Ti": 3, "F to 1 Si": 2}, "bonds_to_the_slab_Å": {"F–Si": "1.63 to 1.76", "F–Ti": "1.77 to 2.23"}, "to_the_nearest_other_copy_Å": "2.55 to 3.60", "mean_bader_charge_e": -0.75, "work_function_eV": 6.28, "largest_move_of_a_slab_atom_Å": 0.35, "the_last_copy_is_bonded": "F to 1 Si", "the_last_copy's_wavenumbers_cm-1": "139 186 617", "structure_Å": "F 5.68 9.43 1.21; F 9.94 6.56 1.91; F 2.18 9.83 1.95; F 9.76 2.67 1.21; F 6.28 3.22 1.91; F 7.07 7.30 1.60; F 2.06 6.14 1.20; F 3.44 4.03 1.58"}}, {"copies": 10, "per_nm²": 9.0, "each_further_copy_eV": {"rev-vdW-DF2": -3.85, "r²SCAN+rVV10": -4.13, "optB88-vdW": -3.9, "RPBE": -3.49, "range": "0.64 eV, 17% of their mean size (0.28 eV without RPBE)", "signs": "agree"}, "mean_of_all_copies_eV": {"rev-vdW-DF2": -4.04, "r²SCAN+rVV10": -4.25, "optB88-vdW": -4.1, "RPBE": -3.73}, "in_rev-vdW-DF2": {"copies_by_their_bonds": {"F to 1 Si and 1 Ti": 4, "F to 1 Ti": 3, "F to 1 Si": 3}, "bonds_to_the_slab_Å": {"F–Si": "1.62 to 1.75", "F–Ti": "1.77 to 2.19"}, "to_the_nearest_other_copy_Å": "2.50 to 2.97", "mean_bader_charge_e": -0.76, "work_function_eV": 6.46, "largest_move_of_a_slab_atom_Å": 0.32, "the_last_copy_is_bonded": "F to 1 Si and 1 Ti", "the_last_copy's_wavenumbers_cm-1": "218 277 450", "structure_Å": "F 2.26 9.78 1.91; F 6.32 3.15 1.86; F 9.94 6.52 1.91; F 3.45 4.04 1.57; F 7.09 7.29 1.60; F -0.58 10.58 1.56; F 7.87 10.86 1.14; F 2.06 6.17 1.18; F 5.97 -0.43 1.19; F 9.75 3.04 1.19"}}, {"copies": 12, "per_nm²": 10.9, "each_further_copy_eV": {"rev-vdW-DF2": -3.75, "r²SCAN+rVV10": -4.05, "optB88-vdW": -3.79, "RPBE": -3.31, "range": "0.74 eV, 20% of their mean size (0.30 eV without RPBE)", "signs": "agree"}, "mean_of_all_copies_eV": {"rev-vdW-DF2": -3.99, "r²SCAN+rVV10": -4.22, "optB88-vdW": -4.04, "RPBE": -3.66}, "in_rev-vdW-DF2": {"copies_by_their_bonds": {"F to 1 Si and 1 Ti": 6, "F to 1 Ti": 3, "F to 1 Si": 3}, "bonds_to_the_slab_Å": {"F–Si": "1.62 to 1.72", "F–Ti": "1.77 to 2.16"}, "to_the_nearest_other_copy_Å": "2.44 to 2.92", "mean_bader_charge_e": -0.77, "work_function_eV": 6.56, "largest_move_of_a_slab_atom_Å": 0.23, "the_last_copy_is_bonded": "F to 1 Si and 1 Ti", "the_last_copy's_wavenumbers_cm-1": "210 303 498", "structure_Å": "F 2.34 9.65 1.85; F 6.32 3.13 1.85; F 9.98 6.39 1.85; F 3.47 4.08 1.56; F 7.12 7.34 1.56; F -0.52 10.60 1.56; F 7.90 10.83 1.12; F 0.59 4.31 1.12; F 4.24 7.57 1.12; F 2.04 6.28 1.19; F 6.02 -0.25 1.19; F 9.68 3.02 1.19"}}, {"copies": 14, "per_nm²": 12.7, "each_further_copy_eV": {"rev-vdW-DF2": -3.09, "r²SCAN+rVV10": -3.34, "optB88-vdW": -3.16, "RPBE": -2.59, "range": "0.75 eV, 25% of their mean size (0.25 eV without RPBE)", "signs": "agree"}, "mean_of_all_copies_eV": {"rev-vdW-DF2": -3.86, "r²SCAN+rVV10": -4.09, "optB88-vdW": -3.92, "RPBE": -3.51}, "in_rev-vdW-DF2": {"copies_by_their_bonds": {"F to 1 Si and 1 Ti": 8, "F to 1 Si": 3, "F to 1 Ti": 3}, "bonds_to_the_slab_Å": {"F–Si": "1.62 to 1.77", "F–Ti": "1.77 to 2.25"}, "to_the_nearest_other_copy_Å": "2.44 to 2.88", "mean_bader_charge_e": -0.78, "work_function_eV": 6.66, "largest_move_of_a_slab_atom_Å": 0.25, "the_last_copy_is_bonded": "F to 1 Si and 1 Ti", "the_last_copy's_wavenumbers_cm-1": "217 348 415", "structure_Å": "F 3.66 4.18 1.44; F 6.68 3.61 1.86; F 5.75 9.45 1.24; F 2.31 9.16 1.77; F 8.24 1.02 1.11; F 4.32 7.47 1.13; F 0.57 4.31 1.12; F 9.67 3.01 1.19; F 2.03 6.28 1.19; F 11.08 0.75 1.52; F 7.23 7.32 1.54; F 10.02 6.39 1.85; F 2.39 1.95 1.00; F 4.88 1.96 0.81"}}, {"copies": 16, "per_nm²": 14.5, "mean_of_all_copies_eV": {"rev-vdW-DF2": -3.78, "r²SCAN+rVV10": -4.02, "optB88-vdW": -3.84, "RPBE": -3.4}, "in_rev-vdW-DF2": {"copies_by_their_bonds": {"F to 1 Si and 1 Ti": 13, "F to 1 Si": 2, "F to 1 Ti": 1}, "bonds_to_the_slab_Å": {"F–Si": "1.62 to 1.81", "F–Ti": "1.79 to 2.45"}, "to_the_nearest_other_copy_Å": "2.43 to 2.71", "mean_bader_charge_e": -0.81, "work_function_eV": 6.06, "largest_move_of_a_slab_atom_Å": 0.94, "the_last_copy_is_bonded": "F to 1 Si and 1 Ti", "the_last_copy's_wavenumbers_cm-1": "221 309 411", "structure_Å": "F 6.05 5.21 0.96; F 7.88 6.90 1.13; F 9.72 3.09 1.54; F 10.77 6.23 1.85; F 9.82 8.52 0.90; F 7.24 2.99 1.77; F 0.72 4.18 1.27; F 8.40 0.93 1.20; F 4.32 7.49 1.17; F 3.53 4.16 1.40; F 2.01 6.35 1.47; F 5.76 9.44 1.29; F 0.00 0.83 1.37; F 2.41 1.94 0.91; F 2.20 9.15 1.75; F 4.90 2.04 0.87"}}, {"copies": 18, "per_nm²": 16.3, "mean_of_all_copies_eV": {"rev-vdW-DF2": -3.73, "r²SCAN+rVV10": -3.97, "optB88-vdW": -3.81, "RPBE": -3.35}, "in_rev-vdW-DF2": {"copies_by_their_bonds": {"F to 1 Si and 1 Ti": 13, "F to 1 Si": 4, "F to 1 Ti": 1}, "bonds_to_the_slab_Å": {"F–Si": "1.58 to 1.87", "F–Ti": "1.83 to 2.45"}, "to_the_nearest_other_copy_Å": "2.38 to 2.57", "mean_bader_charge_e": -0.82, "work_function_eV": 5.98, "largest_move_of_a_slab_atom_Å": 1.69, "the_last_copy_is_bonded": "F to 1 Si and 1 Ti", "the_last_copy's_wavenumbers_cm-1": "230 272 463", "structure_Å": "F 9.07 3.34 2.65; F 9.66 8.53 1.00; F 7.07 7.48 1.40; F 4.76 2.11 0.79; F 0.30 10.01 1.01; F 6.12 5.25 0.88; F 4.39 7.44 1.32; F 9.11 5.93 1.63; F 0.65 4.26 1.36; F 3.12 9.49 1.83; F 2.39 1.97 0.88; F 0.29 6.20 2.99; F 3.50 4.23 1.38; F 2.09 6.38 1.31; F 5.65 9.65 1.53; F 6.70 3.06 1.99; F 8.18 1.28 1.25; F 10.48 2.17 1.02"}}, {"copies": 20, "per_nm²": 18.1, "mean_of_all_copies_eV": {"rev-vdW-DF2": -3.58, "r²SCAN+rVV10": -3.82, "optB88-vdW": -3.65, "RPBE": -3.16}, "in_rev-vdW-DF2": {"copies_by_their_bonds": {"F to 1 Si and 1 Ti": 10, "F to 1 Si": 5, "F to 1 Si and 2 Ti": 3, "F to 1 Ti": 2}, "bonds_to_the_slab_Å": {"F–Si": "1.58 to 1.87", "F–Ti": "1.79 to 2.27"}, "to_the_nearest_other_copy_Å": "2.22 to 2.62", "copies_under_a_slab_atom": 1, "mean_bader_charge_e": -0.79, "work_function_eV": 6.55, "largest_move_of_a_slab_atom_Å": 1.55, "the_last_copy_is_bonded": "F to 1 Si and 1 Ti", "the_last_copy's_wavenumbers_cm-1": "241 360 429", "structure_Å": "F 8.49 5.33 0.70; F 7.98 3.11 2.83; F 6.66 1.84 1.27; F 9.90 3.20 1.41; F 1.94 6.11 1.17; F 8.76 1.34 0.71; F 4.40 2.11 0.64; F 9.76 7.38 1.84; F 5.06 9.20 1.81; F 7.43 9.17 1.22; F 3.06 8.31 0.98; F 1.11 3.10 0.95; F -0.24 5.19 0.99; F 10.99 0.73 1.34; F 2.43 0.81 1.59; F 0.55 8.43 0.65; F 7.00 6.95 1.75; F 4.54 6.47 1.20; F 3.38 4.13 1.35; F 6.09 4.66 1.29"}}], "denser_layers": "With 21 copies PET-MAD's relaxations left no such layer: one of the slab's atoms left its site (32 starts). DFT didn't try that count. So the last row is where the search ended, and a real layer may saturate before or after it.", "unevenness": "In rev-vdW-DF2 these counts lie above patches of a thinner and a denser layer: 16 (0.28 eV a cell). Either the copies gather into islands, or the denser layer rebuilds the face, or the cell or the search missed a lower arrangement.", "lower_structures": ["In rev-vdW-DF2, with 18 in the cell, a start in which one of the slab's atoms left its site ended 0.55 eV a cell lower, so that layer is at best metastable.", "In rev-vdW-DF2, with 20 in the cell, a start in which one of the slab's atoms left its site ended 3.01 eV a cell lower, so that layer is at best metastable."], "whether_the_methods_agree_on_further_copies": {"margin_eV": 0.05, "on_each_member's_sign": {"agree": 7, "disagree": 0}, "on_each_pair's_order": {"agree": 18, "disagree": 2, "too_close_to_tell": 1}}, "doubts": ["Some of these results are doubtful; see the notes after them."], "notes_on_the_results": {"doubts": ["With 16, 18, 20 in the cell, atoms of the slab move by up to 1.7 Å, which the listed structures don't show. So those energies include a lifting of atoms or a rebuilding of the face, which wasn't searched for itself. They can lie several eV a cell above the lowest, so no further copy's energy is listed between such a row and the next."]}, "run_times": ["a search for a fragment's layers with the learned potential PET-MAD (94 atoms): 3,248 s on 16 vCPUs (Intel Xeon).", "anneals by molecular dynamics, and relaxations with a learned potential, and not DFT, 10 runs (73 to 92 atoms): 90 to 145 s each on one shared H100.", "relaxations with a learned potential, and not DFT, 10 runs (73 to 92 atoms): 1 to 5 s each on one shared H100.", "rev-vdW-DF2 relaxation of a slab in our DFT code, 40 runs (72 to 92 atoms): 31 to 390 s each on 16 vCPUs (AMD EPYC, Intel Xeon).", "rev-vdW-DF2 single point on a slab in our DFT code, with a search for lower electronic states, 12 runs (72 to 92 atoms): 17 to 781 s each on 16 vCPUs (AMD EPYC, Intel Xeon).", "r²SCAN+rVV10 single point on a slab in our DFT code, with a search for lower electronic states, 11 runs (72 to 92 atoms): 66 to 296 s each on 16 vCPUs (AMD EPYC, Intel Xeon).", "optB88-vdW single point on a slab in our DFT code, with a search for lower electronic states, 11 runs (72 to 92 atoms): 23 to 94 s each on 16 vCPUs (AMD EPYC, Intel Xeon).", "RPBE single point on a slab in our DFT code, with a search for lower electronic states, 11 runs (72 to 92 atoms): 21 to 123 s each on 16 vCPUs (AMD EPYC, Intel Xeon).", "rev-vdW-DF2 force constants of an adsorbate by finite differences in our DFT code, 10 runs (73 to 92 atoms): 49 to 144 s each on 16 vCPUs (AMD EPYC, Intel Xeon)."]}